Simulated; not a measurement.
{"formula": "CuPdSnS4", "space_group": "Imma", "property": "orbital make-up of the electronic states", "method": {"name": "r²SCAN, with Löwdin's projections of the states", "program": "our DFT code", "known_error": "In our tests on 61 crystals, our DFT code and VASP agreed within 0.05 eV on a centre and 1 point on a share nine times in ten, but another choice of orbitals often changes a share by 10 to 60% of itself, and typically moves a centre by 0.1 eV, or by 0.3 for an early metal's d and 0.7 for a metal's p."}, "notes": ["Our DFT code projects the states on free atoms' orbitals, made orthogonal by Löwdin's method, and our own script averages over energy, so counts and shares are approximate.", "A shell's centre is the mean energy of the middle 80% of its filled states, over all its element's atoms, and its marks are the means around their 10% and 90% points. Its count includes its share of the bonds, so a formally empty shell has one too.", "Energies are from the Fermi level, and states are counted down to −12 eV, or −17 for Sn 5s, Sn 5p and S 3p. A shell may have gaps between its marks, so its centre is a mean and needn't be a level. Weight in a distant band can pull a mark far out, and the centre too.", "Densities of states are of both spins, and are converged to about 5%, except beside narrow peaks and in dips. Those at the Fermi level are averaged over about 0.1 eV, so beside a steep edge they take in its tail.", "The rest of the states lies in shells that aren't named, such as most elements' outer s, or in no orbital, as between the atoms. Most metals' empty p shells aren't projected on, so their neighbours' counts and shares take in part of that weight.", "These states are calculated without spin–orbit coupling, which would split Sn 5p."], "caution": "The crystal's structure or ground state is in some doubt; see the notes after the results.", "structure": {"cell": {"a": 7.278, "b": 7.322, "c": 10.045}, "sites": [["Cu", "4e", 0, 0.25, 0.6345], ["Pd", "4c", 0.25, 0.25, 0.25], ["Sn", "4a", 0, 0, 0], ["S", "8h", 0, 0.0176, 0.2511], ["S", "8i", 0.2485, 0.25, 0.0092]], "relaxed_in": "r²SCAN", "starting_structure": "a calculated one from the Alexandria database"}, "values": {"filled_shells": {"Cu 3d": {"electrons_per_atom": 9.7, "centre_eV": -2.58, "lower_mark_eV": -4.3, "upper_mark_eV": -1.4}, "Pd 4d": {"electrons_per_atom": 8.7, "centre_eV": -3.97, "lower_mark_eV": -5.9, "upper_mark_eV": -2.0}, "Sn 5s": {"electrons_per_atom": 1.2, "centre_eV": -8.84, "lower_mark_eV": -15.1, "upper_mark_eV": -4.0}, "Sn 5p": {"electrons_per_atom": 2.0, "centre_eV": null, "lower_mark_eV": null, "upper_mark_eV": -2.6}, "S 3p": {"electrons_per_atom": 4.6, "centre_eV": -4.08, "lower_mark_eV": -6.6, "upper_mark_eV": -1.4}}, "states_at_the_fermi_level_per_eV_per_atom": 0.27, "mean_states_per_eV_per_atom_in_ranges_from_the_fermi_level": {"−1.5 to 0 eV": 0.39, "−0.3 to 0 eV": 0.26, "0 to 0.3 eV": 0.38, "0 to 1.5 eV": 0.38}, "shares_at_the_fermi_level_percent": {"S 3p": 51, "Pd 4d": 31, "Cu 3d": 6, "Sn 5p": 2, "Sn 5s": 1, "the rest": 9}, "states_at_the_fermi_level_per_eV_per_atom_of_its_element": {"Cu 3d": 0.11, "Pd 4d": 0.58, "Sn 5s": 0.012, "Sn 5p": 0.028, "S 3p": 0.24}}, "ground_state": {"method": "r²SCAN", "program": "our DFT code", "energy_above_hull_meV_per_atom": 22, "magnetic_order": "antiferromagnetic", "kind_of_order_is_decided_in_this_method": false}, "notes_on_the_results": {"notes": ["Part of Sn 5p lies far down, among the s bands, which pull its lower mark down to −14.3 eV, and can pull its centre too, which comes out at −7.46 eV, so neither is given as a value.", "Within 1.5 eV of the Fermi level the density of states, per eV and atom and averaged over about 0.1 eV, is highest (0.92) at the lower end of that range. Within 1.5 eV of the Fermi level it is lowest (0.024) at −0.70 eV.", "The remaining notes are on the crystal's structure and ground state.", "The magnetic order is undecided, since the lowest states are too close to rank with confidence. Only some starts reach its moments, and DFT often gives such a metal moments that the real one lacks, so this one's may not be real."]}, "run_times": {"this_property": ["Our DFT code, r²SCAN single point with density of states (28 atoms, 108 k-points, 726-point k-mesh for the density of states, spin-polarised): 20 min on 16 vCPUs (AMD EPYC)."]}}